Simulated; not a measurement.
{"formula": "LaMgPd2Al", "space_group": "P4/nmm", "property": "optical response and colour of a metal", "method": {"name": "r²SCAN", "program": "dft", "known_error": "In our tests on 21 metals, its reflectance near 633 nm missed the measured one by 4 percentage points in the median, but by 19 to 28 in copper, TiN and AuAl₂, and in an earlier test by 38 in VN."}, "notes": ["The spectrum is that of independent particles, without local fields or spin–orbit coupling. The free electrons' damping isn't calculated, but taken as 0.1 eV. The transitions between bands are smeared by 0.1 eV, and their lifetimes, which would smooth peaks and dips, are left out.", "A reflectance is a flat surface's at normal incidence, and the colour is that of its mirror reflection in daylight. They and ε are means over polarisations. The film is free-standing and has that mean ε, and the sunlight is AM1.5G. The sphere is far smaller than the wavelength, and a value for a range is a mean over photon energy. The dip is the lowest clear local minimum from 390 to 750 nm, and its place is only rough.", "r²SCAN misplaces the f levels of La, so the transitions from or to them are unreliable.", "The lowest plasmon is taken as the first energy at which ε₁ rises through zero with an ε₂ under 2, or under 5 if that zero is sharp. The strongest peak of energy loss can lie far higher. Over 8 eV ε₁ often grazes zero, so the plasmon can be many eV wide, and another zero could have counted. Its energy hasn't been tested against measurement."], "values": {"unscreened_plasma_energy_of_free_electrons_eV": 4.5, "least_unscreened_plasma_energy_over_polarisations_eV": 4.21, "polarisation_of_plasmon_and_onset": "none, as they are those of the mean ε", "lowest_plasmon_eV": 10.92, "interband_onset_eV": null, "reflectance_percent": {"450 nm": 46, "550 nm": 57, "633 nm": 63, "650 nm": 64}, "permittivity_at_633_nm": {"ε1": -7.7, "ε2": 12}, "dip_in_reflectance": {"wavelength_nm": 410, "reflectance_percent": 37}, "interband_ε2": {"0.5 eV": 102, "0.75 eV": 46, "1 eV": 27, "1.25 eV": 20, "1.5 eV": 17, "2 eV": 11, "3 eV": 6.8, "5 eV": 4.8}, "plasmonic_quality_−ε1/ε2_at_633_nm": 0.66, "colour_CIELAB": {"L*": 81, "a*": -1, "b*": 11, "C*": 11}, "sunlight_absorbed_by_an_opaque_piece_percent": 34, "daylight_through_a_10_nm_film_percent": 37, "width_of_hyperbolic_range_eV": 0.0, "absorption_of_a_small_sphere_in_water_um2_per_um3": {"400 to 700 nm": 29, "700 to 1350 nm": 5.1}, "mean_interband_ε2_from_800_to_2500_nm": 36}, "structure": {"origin_choice": 2, "cell": {"a": 4.355, "c": 10.945}, "sites": [["La", "2c", 0.25, 0.25, 0.2656], ["Mg", "2a", 0.75, 0.25, 0], ["Pd", "2b", 0.75, 0.25, 0.5], ["Pd", "2c", 0.25, 0.25, 0.8464], ["Al", "2c", 0.25, 0.25, 0.6132]], "relaxed_in": "r²SCAN", "starting_structure": "a calculated one, made by putting other elements into a structure from the Materials Project or the Crystallography Open Database and relaxing it with the learned potential PET-OMat"}, "ground_state": {"method": "r²SCAN", "program": "dft", "energy_above_hull_meV_per_atom": 18, "magnetic_order": "none"}, "notes_on_the_results": {"notes": ["The free electrons' plasma energy is 4.50 eV (4.6 across c and 4.2 along c). With the transitions between bands, the lowest plasmon lies at 10.92 eV, where the mean ε₁ rises through zero and ε₂, with the free electrons' part, is 1.4. By axis, the lowest plasmons are: none under 8 eV across c and 2.92 eV along c.", "Up to 8 eV, the mean ε₂ of the transitions between bands has a local peak of 8.8 at 3.6 eV. It is already over 1 at 0.3 eV, the lowest energy that is looked at, so no onset is given. A clear window, in which it stays under 1 just above the plasmon, is looked for only where the plasmon lies under 5 eV.", "At 633 nm, depending on the polarisation, it reflects 61% across c and 67% along c, a contrast of 6 points.", "Between 0.5 and 5 eV, a small sphere of it in water absorbs with its most prominent peak at 2.79 eV, where its cross-section for each volume is 43 μm² per μm³ and ε is −1.6 + 5.3i for the polarisation that absorbs most. By 5 eV that cross-section has risen further, to 82. The sphere's plasmon needs ε₁ near −3.5 and a small ε₂.", "From 2.92 eV to 3.55 eV, ε₁ is negative for one polarisation and positive for another. But to count as hyperbolic it has to be larger in size than ε₂ in both, and no such range is 0.05 eV wide. Within that stretch it comes nearest at 3.24 eV, where ε is −2.3 + 8.0i across c and 3.8 + 8.9i along c."]}, "run_times": {"this_property": ["r²SCAN single point with independent-particle optics (10 atoms, 294 k-points, 104 empty bands, k·p interpolation between the k-points): 33 min on 4 vCPUs (AMD EPYC)."]}}